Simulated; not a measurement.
{"series": "Capture at the (-1/-2) level of Ca_Al in α-Al₂O₃, alone and with a neighbouring defect", "what_changes": "the neighbour", "about": "These values are gathered from the members' own records, and the series may have further members that aren't given here. A pair of members is compared in the methods that have both. The methods disagree on it if two put it in opposite orders, each by more than any stated margin, and it's otherwise too close to tell if one is within that margin. Signs are counted likewise. A percentage is null where the mean size is within the margin. Agreement between methods doesn't show that they're right.", "quantities": [{"quantity": "the level above the valence band, in eV", "methods_and_checks": ["DFT, in supercells of 120 to 224 sites, with the screened hybrid HSE06, r²SCAN with 1/ε∞ of exact exchange (DD-r²SCAN), the middle-range hybrid HISS and plain r²SCAN. Each has its own band edges and its own curves, along the line between the two charges' minima. A small v is a vacancy. HSE06's levels passed their lab check, missing 55 measured ones, mostly in Si, Ge and GaN, by 0.13 eV on average (10% of the gap), while HISS's and r²SCAN's failed it. HSE06's differences within a host missed by 0.14 eV, nearly their own mean size, its only three in oxides were about 0.4 eV too shallow, and no gate oxide or silicon nitride was checked."], "members": [{"member": "Ca_Al–v_Al", "note": "-1 is never the stable charge among the forms that keep its name. Its own record has further notes. The search for starts, in HSE06 or r²SCAN, met a state well under its own lowest Ca_Al–v_Al(-1), at this charge or another, in which the host had rearranged further or another defect had formed. That state wasn't taken as a start.", "HSE06": 1.6, "DD-r²SCAN": 2.68, "HISS": 2.13, "r²SCAN": 0.98}, {"member": "C_O–Ca_Al", "note": "Its own record has further notes.", "HSE06": 4.69, "DD-r²SCAN": 5.86, "HISS": 5.4, "r²SCAN": 3.95}, {"member": "Ca_Al–N_O", "note": "Its own record has further notes.", "HSE06": 4.14, "DD-r²SCAN": 5.36, "HISS": 4.86, "r²SCAN": 3.41}, {"member": "Ca_Al–F_O", "note": "-1 is never the stable charge. Its own record has further notes. In Ca_Al–F_O(-2), F has left its site.", "HSE06": 7.15, "DD-r²SCAN": 8.45, "HISS": 7.97, "r²SCAN": 6.45}, {"member": "Ca_Al–Mg_Al", "note": "Its own record has further notes.", "HSE06": 1.78, "DD-r²SCAN": 2.73, "HISS": 2.19, "r²SCAN": 1.16}, {"member": "Ca_Al–Ca_Al", "note": "Its own record has further notes.", "HSE06": 1.81, "DD-r²SCAN": 2.76, "HISS": 2.21, "r²SCAN": 1.22}, {"member": "Ca_Al–Zn_Al", "note": "Its own record has further notes.", "HSE06": 1.94, "DD-r²SCAN": 2.87, "HISS": 2.34, "r²SCAN": 1.43}, {"member": "Ca_Al–Ge_Al", "note": "-1 is never the stable charge. Its own record has further notes.", "HSE06": 5.6, "DD-r²SCAN": 6.76, "HISS": 6.25, "r²SCAN": 4.86}, {"member": "Ca_Al–Zr_Al", "note": "Its own record has further notes.", "HSE06": 7.71, "DD-r²SCAN": 8.79, "HISS": 8.43, "r²SCAN": 6.9}], "agreement": {"margin": 0.03, "all methods": {"on_each_member's_sign": {"agree": 9, "disagree": 0}, "on_each_pair's_order": {"agree": 35, "disagree": 0, "too_close_to_tell": 1}}, "DD-r²SCAN against HSE06": {"on_each_member's_sign": {"agree": 9, "disagree": 0}, "on_each_pair's_order": {"agree": 35, "disagree": 0, "too_close_to_tell": 1}, "mean_absolute_difference_as_percent_of_the_mean_size": 27.0, "mean_absolute_difference_in_changes_between_members_as_percent_of_their_mean_size": 5.5}, "HISS against HSE06": {"on_each_member's_sign": {"agree": 9, "disagree": 0}, "on_each_pair's_order": {"agree": 35, "disagree": 0, "too_close_to_tell": 1}, "mean_difference": 0.596, "mean_absolute_difference_as_percent_of_the_mean_size": 14.7, "mean_absolute_difference_in_changes_between_members_as_percent_of_their_mean_size": 6.8}, "r²SCAN against HSE06": {"on_each_member's_sign": {"agree": 9, "disagree": 0}, "on_each_pair's_order": {"agree": 35, "disagree": 0, "too_close_to_tell": 1}, "mean_difference": -0.673, "mean_absolute_difference_as_percent_of_the_mean_size": 16.6, "mean_absolute_difference_in_changes_between_members_as_percent_of_their_mean_size": 3.9}}}, {"quantity": "the mean of the two charges' relaxation energies, in eV", "methods_and_checks": ["DFT, in supercells of 120 to 224 sites, with the screened hybrid HSE06, r²SCAN with 1/ε∞ of exact exchange (DD-r²SCAN), the middle-range hybrid HISS and plain r²SCAN. Each has its own band edges and its own curves, along the line between the two charges' minima. A small v is a vacancy. These missed their lab check: 20 in HSE06, mostly in GaN, were too large by 0.17 eV on average (53% of their mean), as an offset and not a factor, though changes within a host were good to 28%."], "members": [{"member": "Ca_Al–v_Al", "note": "-1 is never the stable charge among the forms that keep its name. Its own record has further notes.", "HSE06": 1.3, "DD-r²SCAN": 1.65, "HISS": 1.64, "r²SCAN": 0.68}, {"member": "C_O–Ca_Al", "note": "Its own record has further notes.", "DD-r²SCAN": 1.45, "HISS": 1.46, "r²SCAN": 1.33}, {"member": "Ca_Al–N_O", "note": "Its own record has further notes.", "HSE06": 1.33, "DD-r²SCAN": 1.41, "HISS": 1.41, "r²SCAN": 1.28}, {"member": "Ca_Al–F_O", "note": "-1 is never the stable charge. Its own record has further notes. In Ca_Al–F_O(-2), F has left its site. r²SCAN's rests on an extended curve.", "HSE06": 2.04, "HISS": 2.24, "r²SCAN": 2.0}, {"member": "Ca_Al–Mg_Al", "note": "Its own record has further notes. r²SCAN's rests on an extended curve.", "HSE06": 1.42, "DD-r²SCAN": 1.61, "HISS": 1.62, "r²SCAN": 1.07}, {"member": "Ca_Al–Ca_Al", "note": "Its own record has further notes.", "DD-r²SCAN": 1.56, "HISS": 1.58, "r²SCAN": 1.0}, {"member": "Ca_Al–Zn_Al", "note": "Its own record has further notes.", "HSE06": 1.25, "DD-r²SCAN": 1.46, "HISS": 1.46, "r²SCAN": 0.81}, {"member": "Ca_Al–Ge_Al", "note": "-1 is never the stable charge. Its own record has further notes.", "HSE06": 1.73, "DD-r²SCAN": 1.86, "HISS": 1.89, "r²SCAN": 1.66}, {"member": "Ca_Al–Zr_Al", "note": "Its own record has further notes.", "HSE06": 1.12, "DD-r²SCAN": 1.18, "HISS": 1.17, "r²SCAN": 1.1}]}, {"quantity": "the classical barrier to capturing an electron, in eV, where the level is in the gap and the curves give one under 2.5", "methods_and_checks": ["DFT, in supercells of 120 to 224 sites, with the screened hybrid HSE06, r²SCAN with 1/ε∞ of exact exchange (DD-r²SCAN), the middle-range hybrid HISS and plain r²SCAN. Each has its own band edges and its own curves, along the line between the two charges' minima. A small v is a vacancy. These missed their lab check: half of 16 in HSE06 were 0.12 to 2.3 eV where the measured activation energy is under 0.09, so a high one doesn't show that the real capture is slow."], "members": [{"member": "Ca_Al–v_Al", "note": "-1 is never the stable charge among the forms that keep its name. Its own record has further notes. HSE06's is over 2.5."}, {"member": "C_O–Ca_Al", "note": "Its own record has further notes.", "HSE06": 0.75, "DD-r²SCAN": 1.39, "HISS": 1.13, "r²SCAN": 0.63}, {"member": "Ca_Al–N_O", "note": "Its own record has further notes."}, {"member": "Ca_Al–F_O", "note": "-1 is never the stable charge. Its own record has further notes. In Ca_Al–F_O(-2), F has left its site.", "DD-r²SCAN": 0.01, "HISS": 0.06}, {"member": "Ca_Al–Mg_Al", "note": "Its own record has further notes."}, {"member": "Ca_Al–Ca_Al", "note": "Its own record has further notes."}, {"member": "Ca_Al–Zn_Al", "note": "Its own record has further notes. HSE06's is over 2.5."}, {"member": "Ca_Al–Ge_Al", "note": "-1 is never the stable charge. Its own record has further notes.", "HSE06": 0.08, "r²SCAN": 0.05}, {"member": "Ca_Al–Zr_Al", "note": "Its own record has further notes. DD-r²SCAN's rests on an extended curve.", "DD-r²SCAN": 0.01, "HISS": 0.01}]}, {"quantity": "the classical barrier to capturing a hole, in eV, where the level is in the gap and the curves give one under 2.5", "methods_and_checks": ["DFT, in supercells of 120 to 224 sites, with the screened hybrid HSE06, r²SCAN with 1/ε∞ of exact exchange (DD-r²SCAN), the middle-range hybrid HISS and plain r²SCAN. Each has its own band edges and its own curves, along the line between the two charges' minima. A small v is a vacancy. These missed their lab check: half of 16 in HSE06 were 0.12 to 2.3 eV where the measured activation energy is under 0.09, so a high one doesn't show that the real capture is slow."], "members": [{"member": "Ca_Al–v_Al", "note": "-1 is never the stable charge among the forms that keep its name. Its own record has further notes. HSE06's, DD-r²SCAN's, HISS's and r²SCAN's rest on an extended curve.", "HSE06": 0.04, "HISS": 0.07, "r²SCAN": 0.08}, {"member": "C_O–Ca_Al", "note": "Its own record has further notes. HSE06's and r²SCAN's rest on an extended curve.", "HSE06": 2.46, "r²SCAN": 1.64}, {"member": "Ca_Al–N_O", "note": "Its own record has further notes. HISS's rests on an extended curve."}, {"member": "Ca_Al–F_O", "note": "-1 is never the stable charge. Its own record has further notes. In Ca_Al–F_O(-2), F has left its site. HSE06's is over 2.5."}, {"member": "Ca_Al–Mg_Al", "note": "Its own record has further notes. HSE06's, DD-r²SCAN's, HISS's and r²SCAN's rest on an extended curve.", "r²SCAN": 0.04}, {"member": "Ca_Al–Ca_Al", "note": "Its own record has further notes. HSE06's, DD-r²SCAN's, HISS's and r²SCAN's rest on an extended curve."}, {"member": "Ca_Al–Zn_Al", "note": "Its own record has further notes. DD-r²SCAN's rests on an extended curve."}, {"member": "Ca_Al–Ge_Al", "note": "-1 is never the stable charge. Its own record has further notes. HSE06's is over 2.5."}, {"member": "Ca_Al–Zr_Al", "note": "Its own record has further notes. HSE06's is over 2.5."}]}]}